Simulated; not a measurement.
{"formula": "Sr6PuO8", "space_group": "Fm-3m", "property": "orbital make-up of the electronic states", "method": {"name": "r²SCAN+U (U = 1 eV on Pu), with Löwdin's projections of the states", "program": "dft", "known_error": "We haven't tested it with a U on an f shell, and without a U another choice of orbitals often changes a share by 10 to 60% of itself, and typically moves a centre by 0.1 eV, or by 0.3 for an early metal's d and 0.7 for a metal's p."}, "notes": ["The DFT code projects the states on free atoms' orbitals, made orthogonal by Löwdin's method, and our own script averages over energy, so counts and shares are approximate.", "A shell's centre is the mean energy of the middle 80% of its filled states, over all its element's atoms, and its marks are the means around their 10% and 90% points. Its count includes its share of the bonds, so a formally empty shell has one too.", "What a shell has below the lowest energy that is counted, as in the 2s bands of N, O and F, is left out, so its count can be short.", "Energies are from the valence-band top, and states are counted down to −12 eV. A shell may have gaps between its marks, so its centre is a mean and needn't be a level. Weight in a distant band can pull a mark far out, and the centre too.", "The U lowers the filled states of the shell that it acts on and raises the empty ones, so these figures depend on its size.", "In reality the 5f states of Pu are much changed by spin–orbit coupling and by correlation, which are left out, so their figures are only a rough guide.", "The shares of the highest filled and the lowest empty state are means over any states that are degenerate with them. Those within 0.3 eV can differ, since a flatter band nearby can outweigh that state.", "The rest of the states lies in shells that aren't named, such as most elements' outer s, or in no orbital, as between the atoms. Most metals' empty p shells aren't projected on, so their neighbours' counts and shares take in part of that weight.", "The empty d shell of Sr is projected on for the shares, and not for the counts.", "The d shells of Sr and Pu are wide enough to take in part of the neighbours' states, so their weight in the filled states can be too high.", "The remaining notes are on the crystal's structure and ground state.", "With spin–orbit coupling a gap in r²SCAN+U is usually too narrow, so it needn't be nearer the real one than the gap without.", "r²SCAN+U can choose the wrong magnetic order, or give one to a crystal that really has none."], "caution": "The crystal's structure or ground state is in some doubt; see the notes after the results.", "structure": {"cell": {"a": 10.266}, "sites": [["Sr", "24d", 0, 0.25, 0.25], ["Pu", "4a", 0, 0, 0], ["O", "8c", 0.25, 0.25, 0.25], ["O", "24e", 0.2189, 0, 0]], "relaxed_in": "r²SCAN+U (U = 1 eV on Pu)", "starting_structure": "a calculated one from the Alexandria database"}, "values": {"filled_shells": {"Pu 6d": {"electrons_per_atom": 1.5, "centre_eV": -3.27, "lower_mark_eV": -3.7, "upper_mark_eV": -2.7}, "Pu 5f": {"electrons_per_atom": 4.8, "centre_eV": -1.14, "lower_mark_eV": -2.9, "upper_mark_eV": -0.1}, "O 2p": {"electrons_per_atom": 5.2, "centre_eV": -2.46, "lower_mark_eV": -3.3, "upper_mark_eV": -1.7}}, "shares_within_0.3_eV_of_the_valence_band_top_percent": {"Pu 5f": 72, "O 2p": 23, "Sr 4d": 3, "the rest": 2}, "shares_within_0.3_eV_of_the_conduction_band_bottom_percent": {"Pu 5f": 81, "O 2p": 10, "Sr 4d": 6, "the rest": 3}, "shares_of_the_highest_filled_state_percent": {"Pu 5f": 77, "O 2p": 21, "the rest": 2}, "shares_of_the_lowest_empty_state_percent": {"Pu 5f": 84, "Sr 4d": 9, "O 2p": 4, "the rest": 3}, "other_spins_edge_below_the_valence_band_top_eV": 1.47, "other_spins_edge_above_the_conduction_band_bottom_eV": 1.07, "top_and_bottom_have_opposite_spins": false}, "ground_state": {"method": "r²SCAN+U", "program": "dft", "energy_above_hull_meV_per_atom": 37, "magnetic_order": "ferromagnetic", "kind_of_order_is_decided_in_this_method": false}, "notes_on_the_results": {"notes": ["The remaining notes are on the crystal's structure and ground state.", "The ground state's moments on plutonium are the spins alone, without the orbital moments that spin–orbit coupling brings. The real moments on plutonium, and their order, may be quite different, or they may vanish.", "The magnetic order is undecided, since the lowest states are too close to rank with confidence. The spins lie 7.3 Å or more apart and hardly couple, so they would be paramagnetic at all but the lowest temperatures.", "The gap depends on the order: in r²SCAN+U and on the same k-points, another state, with opposed spins and no net moment, has a gap that is 0.07 eV wider.", "The electrons with a U may settle in several states, and this is the lowest that a search found in this cell."]}, "run_times": {"this_property": ["r²SCAN+U single point with density of states, 2 runs (15 atoms, 5×5×5 k-mesh, 11×11×11 k-mesh for the density of states, spin-polarised): 75 to 85 s each on 16 vCPUs (Intel Xeon).", "Of these, the runs added for the analysis of the shells (methods run: r²SCAN+U) used 20 vCPU-minutes.", "Of these, the runs added for the analysis of the band edges (methods run: r²SCAN+U) used 23 vCPU-minutes.", "A calculation may also rest on runs that weren't added for it."]}}